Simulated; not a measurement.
{"formula": "Cs2Sr3I8", "space_group": "C2/m", "property": "refractive index and optical absorption", "method": {"name": "r²SCAN+rVV10 by independent particles, moved to HSE06's gap, without excitons, local fields, phonons or spin–orbit coupling", "program": "dft", "known_error": "In our tests on 54 crystals with direct gaps over 1.2 eV, it missed the refractive index measured below the gap by 3% on average, while Abbe numbers were about a quarter too high, and absorption near the edge was often only half the measured."}, "notes": ["If p, d or f levels of I form a band edge, spin–orbit coupling mixes them, which can shrink the spread between polarisations.", "The onsets rest on HSE06's gap, which is too narrow in such halides, and leave out excitons, which lower a real edge and so take back part of that error. In our tests on five, that gap lay from 1.5 eV under the measured edge of absorption to 0.3 above it.", "The remaining notes are on the crystal's structure and ground state.", "The gap of a halide in r²SCAN+rVV10 is typically 25 to 35% too narrow, by our tests.", "With spin–orbit coupling a gap in r²SCAN+rVV10 is usually too narrow, so it needn't be nearer the real one than the gap without."], "caution": "Some of these results are doubtful; see the notes after them.", "values": {"refractive_index_at_long_wavelengths": 1.75, "electronic_permittivity": 3.05, "refractive_index_at_589_nm": 1.79, "birefringence_at_long_wavelengths": 0.004, "birefringence_at_589_nm": 0.004, "abbe_number": 26, "onset_of_direct_absorption_at_1_per_μm_eV": 5.15, "onset_above_band_gap_eV": 0.12, "onset_of_direct_absorption_at_10_per_μm_eV": 5.55, "direct_absorption_at_589_nm_per_μm": 0, "efficiency_of_an_ideal_solar_cell_0.5_μm_thick_by_direct_absorption_percent": 0.0}, "structure": {"cell": {"a": 18.334, "b": 9.583, "c": 8.33, "beta": 107.9}, "sites": [["Cs", "4i", 0.2623, 0, 0.8312], ["Sr", "2a", 0, 0, 0], ["Sr", "4h", 0, 0.2588, 0.5], ["I", "4i", 0.1029, 0, 0.403], ["I", "4i", 0.3827, 0, 0.5383], ["I", "8j", 0.1038, 0.2364, 0.8959]], "relaxed_in": "r²SCAN+rVV10", "starting_structure": "a calculated one from the Alexandria database"}, "ground_state": {"method": "r²SCAN+rVV10", "program": "dft", "energy_above_hull_meV_per_atom": 54, "magnetic_order": "none"}, "notes_on_the_results": {"notes": ["Every transition is moved up by 0.50 eV, which makes the least direct gap 5.08 eV, as in HSE06. The band gap in HSE06 is 5.02 eV, and without phonons nothing is absorbed between the two.", "The transition across r²SCAN+rVV10's least direct gap, at Γ, is allowed: its Kane energy 2|p|²/m is 1.54 eV, as a mean over polarisations. Another strong transition lies only 0.04 eV higher, and isn't counted.", "Some polarisation reaches 1 per μm at 5.10 eV, and at 5.24 eV all of them do, a spread of 0.13 eV. The first polarisation lies along c and the last perpendicular to the bc plane, 90° apart.", "Up to 12 eV, the mean ε₂, smoothed by 0.1 eV, has a peak of 5.0 at 7.9 eV.", "Spin–orbit coupling, which is left out, narrows the least direct gap by 0.31 eV, and may move the onsets by as much."]}, "run_times": {"this_property": ["HSE06 single point with band energies (13 atoms, 8 k-points, bands at 3 k-points): 26 s on 16 vCPUs (Intel Xeon).", "r²SCAN+rVV10 single point with independent-particle optics (13 atoms, 30 k-points, 219 bands, k·p interpolation between the k-points): 4.8 min on 4 vCPUs (Intel Xeon).", "r²SCAN+rVV10 single point with independent-particle optics (13 atoms, 30 k-points, 1 k-point for the optics, 72 empty bands): 2.3 min on 4 vCPUs (Intel Xeon).", "Together these used 35 vCPU-minutes."]}}